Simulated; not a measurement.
{"formula": "MgMn3Rh3P4", "space_group": "P-6m2", "property": "relaxed structure and formation energy", "method": {"name": "r²SCAN", "program": "dft", "known_error": "On magnetic metals in our tests, it missed measured formation enthalpies by 0.08 eV per atom and volumes by 2% on average. Its competing phases and elements may have used any of our builds. Put on one zero, their energies agreed within 0.13 meV per atom in nine of ten, but about one magnetic run in fifty ended in another state."}, "notes": ["A learned potential took the relaxation's first steps, and DFT finished it. No distortion of lower symmetry was looked for, except any that an order of spins or orbitals brings, so the crystal may be unstable against one.", "The hull is built from a list of measured and predicted phases of these elements, in the same method. Most of those were relaxed by a learned potential and then loosely by DFT, which in a few left the potential's cell as it was.", "In our tests the cohesive energies of 22 transition metals missed by 0.4 eV per atom on average, and a compound carries its elements' errors in proportion.", "The states at the Fermi level are averaged over about 0.1 eV.", "A label such as P1 counts that element's sites, in the structure's order.", "Our list of phases has no other structure of this formula, so none was compared.", "r²SCAN can give a metal moments that are too large, or that the real one lacks, and can choose the wrong order."], "values": {"formation_energy_eV_per_atom": -0.756, "energy_above_hull_meV_per_atom": 1, "cohesive_energy_eV_per_atom": 4.51, "band_gap_eV": 0.0, "states_at_fermi_level_per_eV_per_atom": 0.42, "unenhanced_sommerfeld_coefficient_mJ_per_K2_per_mol_of_atoms": 0.98, "density_g_per_cm3": 6.8, "volume_Å3_per_atom": 13.81, "magnetic_order": "antiferromagnetic", "kind_of_order_is_decided_in_this_method": true, "net_moment_μB_per_formula_unit": 0.0, "dimensions_of_bonding": 3, "is_polar": false, "nearest_neighbours_Å": {"Rh–P": 2.31, "Mn–P": 2.48, "Mg–P": 2.8}, "neighbours": {"Mg": "6 P at 2.80 Å and 6 Rh at 2.99 Å [MgP₆ trigonal prism]", "Mn": "5 P (4 at 2.48 and 1 at 2.53 Å), 2 Mn at 2.68 Å and 4 Rh at 2.84 Å", "Rh": "4 P (2 at 2.31 and 2 at 2.42 Å), 4 Mn at 2.84 Å, 2 Rh at 2.87 Å and 2 Mg at 2.99 Å [RhP₄ tetrahedron, angles 93 to 113°]", "P1": "6 Rh at 2.42 Å and 3 Mn at 2.53 Å", "P2": "2 Rh at 2.31 Å, 4 Mn at 2.48 Å and 2 Mg at 2.80 Å"}, "shortest_distances_of_other_pairs_Å": {"Mg–Mg": 3.52, "Mg–Mn": 3.56}, "lowest_mixture_of_other_formulas": [{"formula": "MnRhP", "space_group": "Pnma", "share_of_atoms": 0.773, "formation_energy_eV_per_atom": -0.752, "structure_is_by_analogy": true}, {"formula": "Mg3P2", "space_group": "Ia-3", "share_of_atoms": 0.151, "formation_energy_eV_per_atom": -0.824, "structure_is_from": "the Materials Project"}, {"formula": "RhP2", "space_group": "P2_1/c", "share_of_atoms": 0.045, "formation_energy_eV_per_atom": -0.741, "structure_is_from": "the Materials Project"}, {"formula": "MnP", "space_group": "Pnma", "share_of_atoms": 0.03, "formation_energy_eV_per_atom": -0.558, "structure_is_from": "the Materials Project"}], "energy_above_that_mixture_meV_per_atom": 1}, "structure": {"cell": {"a": 7.06, "c": 3.519}, "sites": [["Mg", "1a", 0, 0, 0], ["Mn", "3j", 0.54, 0.46, 0], ["Rh", "3k", 0.1979, 0.8021, 0.5], ["P", "1c", "1/3", "2/3", 0], ["P", "3k", 0.8215, 0.1785, 0.5]], "relaxed_in": "r²SCAN", "before_relaxation": {"source": "a calculated one from the Open Quantum Materials Database", "space_group": "P-6m2", "cell": {"a": 7.048, "c": 3.384}, "sites": [["Mg", "1a", 0, 0, 0], ["Mn", "3j", 0.5413, 0.4587, 0], ["Rh", "3k", 0.1935, 0.8065, 0.5], ["P", "1c", "1/3", "2/3", 0], ["P", "3k", 0.8084, 0.1916, 0.5]]}}, "notes_on_the_results": {"notes": ["Through its 6 P, Mg shares faces with 2 Mg, edges with 6 Mn and 6 Rh, and corners with 12 Mn. Through its 5 P, Mn shares edges with 2 Mg, 4 Mn and 4 Rh, and corners with 4 Mg, 6 Mn (Mn–P–Mn 120 to 126°) and 6 Rh. Through its 4 P, Rh shares edges with 2 Mg, 4 Mn and 2 Rh, and corners with 6 Mn and 8 Rh (Rh–P–Rh 93 to 140°).", "The formation energy is relative to hcp Mg, antiferromagnetic δ-Mn (lower in r²SCAN than its usual form), fcc Rh and black P (measured enthalpies usually start from red P or else from white P, which lies higher)."]}, "run_times": {"relaxation_and_ground_state": ["The learned potential PET-OMat, first guess at the structure, which DFT may not use (11 atoms): 8 s on 4 vCPUs (AMD EPYC).", "r²SCAN single point, 4 runs (11 atoms, spin-polarised): from 16 s (112 k-points) to 49 s (686 k-points) on 4 vCPUs (AMD EPYC), summing to 2.1 min.", "r²SCAN single point, 9 runs (spin-polarised): from 15 s (11 atoms, 396 k-points, light settings) to 36 s (22 atoms, 216 k-points, light settings) on 16 vCPUs (AMD EPYC), summing to 3.5 min.", "r²SCAN relaxation, 2 runs (spin-polarised): 18 s (11 atoms, 297 k-points, 7 steps) and 39 s (22 atoms, 162 k-points, 5 steps) on 16 vCPUs (AMD EPYC).", "r²SCAN single point with band energies (22 atoms, 7×7×7 k-mesh, bands at 92 k-points, spin-polarised): 55 s on 16 vCPUs (AMD EPYC).", "Together these used 96 vCPU-minutes."]}}